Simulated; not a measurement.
{"material": "amorphous B₆₀N₃₀C₁₀ at 2.279 g/cm³", "nominal_atomic_percent": {"B": 60.0, "C": 10.0, "N": 30.0}, "how_its_cells_were_made": "Learned potentials (NEPs) cooled 6 melts of about 100 atoms (starting temperature 3800 to 4200 K) at 8.3 to 130 K/ps, at the stated density. Of several coolings of each, the amorphous one of lowest energy was annealed by the learned potential PET-MAD. The amorphous ones were 6 from NEP89. VASP, in r²SCAN+rVV10 without spin, then relaxed each glass's atoms at 0 K. Springs hindered gas molecules from forming while it was hot, and where there is Si they also hinder any O from bonding to C or H. The density is an input. So fast a quench leaves far more dangling bonds than a real film has, and the composition may really crystallise or unmix.", "cells": 6, "density": {"method": "It's an input.", "g_per_cm3": 2.28}, "pressure": {"method": "The static pressure at that density, in r²SCAN+rVV10 by our DFT code.", "known_error": "It was within 1.5 GPa of VASP's in 19 films. It depends on the quench, and isn't a prediction of a deposited film's stress.", "gpa": -1.8}, "thermal_conductivity": {"method": "Calculated by the harmonic theory of Allen and Feldman, in r²SCAN+rVV10 without spin, by our plane-wave PAW DFT code. That relaxed each cell's atoms again at its volume, to 0.003 eV/Å, and found its force constants by perturbation theory, at 500 eV and the k-point (¼, ¼, ¼). They were interpolated to 4×4×4 wavevectors, with the long-ranged forces of the Born charges. Those forces are left out in cells 1, 2 and 6, and the levels there are smeared by 0.05 eV. A mode's diffusivity sums its couplings to the others by the heat flux, and we gave that sum's delta function a Gaussian's standard deviation of 2.2 to 2.3 meV, which is four spacings of the lower half of the modes. The modes have Bose–Einstein statistics, and the structure is frozen at every temperature. Anharmonicity, the long free paths of sound waves, any electrons' heat and a film's interfaces are left out.", "known_error": "It failed its check, and can read far too low. For 17 films of silicon nitride, silicon and carbon at room temperature, it gave a median 0.7 of the measured value, and 0.4 to 1.0 for eight in ten. It told them apart no better than one constant does. Hydrogenated silicon came out at a third of the measured value, and a bulk diamond-like carbon at under a tenth. Three carbon films read 0.8 to 1.5 at room temperature, and 0.4 to 0.9 at 100 K.", "numerical_tests": "In tests on ten networks' cells, more k-points moved the value at 300 K by 1% or less, and the Born charges' forces by up to 3%. Twice the atoms raised silicon's by 11%. VASP's force constants, with our own sum, agreed within about 1% in one cell.", "cautions": ["Some of these results are doubtful; see the notes after them."], "at_300_k_w_per_m_k": 1.57, "its_standard_error_over_the_cells": 0.02, "by_cell_at_300_k_w_per_m_k": {"1": 1.59, "2": 1.59, "3": 1.63, "4": 1.56, "5": 1.5, "6": 1.51}, "thermal_diffusivity_at_300_k_mm2_per_s": 0.735, "by_temperature_w_per_m_k": {"100 K": 0.421, "150 K": 0.746, "200 K": 1.06, "250 K": 1.34, "300 K": 1.57, "400 K": 1.9, "500 K": 2.12, "600 K": 2.26}, "notes_on_the_results": {"cautions": ["In every cell, halving or doubling the Gaussian changes the value at 100 K by 16 to 21%.", "Cell 1: Its response to a field was very uneven, or off by over 10% by the program's estimate, so it was run again without the field."]}}, "minimum_thermal_conductivity": {"method": "Cahill and Pohl's formula, for comparison, with the speeds of sound from Voigt's averages of VASP's r²SCAN+rVV10 elastic constants. For those a learned potential proposed how the ions follow a strain.", "known_error": "For 17 films, the value at 300 K was a median 0.75 of the measured one, and 0.55 to 1.5 for eight in ten. It told them apart no better than one constant does.", "longitudinal_and_transverse_speeds_km_per_s": [11.0, 6.45], "at_300_k_w_per_m_k": 1.8, "at_high_temperature_w_per_m_k": 3.2}, "thermodynamics": {"method": "Our harmonic sums over the same r²SCAN+rVV10 modes of our DFT code, at constant volume.", "known_error": "They weren't checked against measurements. They leave out anharmonicity, expansion, the glass transition and the configurational entropy.", "heat_capacity_j_per_g_k": {"100 K": 0.172, "150 K": 0.359, "200 K": 0.561, "250 K": 0.757, "300 K": 0.935, "400 K": 1.23, "500 K": 1.44, "600 K": 1.59}, "vibrational_entropy_at_300_k_j_per_k_and_mole_of_atoms": 7.24, "zero_point_energy_mev_per_atom": 138.0}, "vibrations": {"method": "Our sums over the same harmonic r²SCAN+rVV10 modes and Allen–Feldman diffusivities of our DFT code, with the cells pooled. A participation ratio is 1 where all atoms share a mode's energy equally.", "known_error": "They weren't checked against measurements. In four cells of various glasses, VASP's wavenumbers agreed within about 5 cm⁻¹ (root mean square). So small a cell describes the lowest band poorly, and overstates a localised mode's participation ratio.", "columns": ["per cent of the modes", "their mean diffusivity in mm²/s", "per cent of the conductivity at 300 K", "their mean participation ratio at Γ", "per cent of the infrared intensity at Γ, by the Born charges of cells 3, 4 and 5"], "by_wavenumber_per_cm": {"0 to 100": [0.5, 3.73, 5.8, null, 0.0], "100 to 200": [4.2, 1.12, 13.8, 0.37, 0.7], "200 to 300": [6.8, 0.833, 15.4, 0.41, 1.3], "300 to 400": [8.0, 0.75, 14.5, 0.43, 1.4], "400 to 500": [9.4, 0.718, 14.1, 0.47, 1.8], "500 to 600": [10.9, 0.689, 13.3, 0.5, 2.5], "600 to 700": [11.1, 0.644, 10.3, 0.48, 3.5], "700 to 800": [8.7, 0.587, 5.9, 0.46, 4.9], "800 to 900": [6.7, 0.508, 3.0, 0.36, 5.4], "900 to 1000": [6.4, 0.4, 1.8, 0.35, 6.6], "1000 to 1100": [6.7, 0.262, 0.9, 0.28, 13.4], "1100 to 1200": [7.3, 0.211, 0.6, 0.27, 18.6], "1200 to 1300": [6.1, 0.193, 0.3, 0.24, 19.1], "1300 to 1400": [4.5, 0.173, 0.2, 0.17, 12.5], "1400 to 1500": [1.9, 0.127, 0.0, 0.1, 4.2], "1500 to 1600": [0.4, 0.026, 0.0, 0.05, 1.2], "1600 to 1700": [0.1, 0.032, 0.0, 0.02, 0.5], "1700 to 1800": [0.1, 0.059, 0.0, 0.02, 0.7], "1800 to 1900": [0.1, 0.026, 0.0, 0.02, 0.7], "1900 to 2000": [0.1, 0.02, 0.0, 0.02, 1.0]}}, "dielectric_response": {"method": "Perturbation theory in r²SCAN+rVV10 by our DFT code, on a shifted 2×2×2 mesh, with the ions' part from the harmonic modes at Γ. One soft mode can dominate that part in a cell, so these are medians over cells 3, 4 and 5.", "known_error": "These weren't checked against measurements, and defect levels in a quenched cell's gap can inflate them. In 16 cells the electronic constant was a median 7% above that of a method in VASP, and the static one 11%.", "electronic_dielectric_constant": 6.97, "static_dielectric_constant": 10.0, "mean_born_charges_e": {"B": 1.52, "C": -1.99, "N": -2.36}}, "run_times": ["r²SCAN+rVV10 relaxation, perturbation theory with a field and Allen–Feldman sums in our DFT code, 4 runs (100 atoms): 397 to 450 s each on 16 vCPUs (AMD EPYC).", "r²SCAN+rVV10 relaxation, perturbation theory and Allen–Feldman sums in our DFT code, 3 runs (100 atoms): 298 to 324 s each on 16 vCPUs (AMD EPYC)."]}